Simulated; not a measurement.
{"formula": "MgGa2I8", "space_group": "C2/m", "property": "spin–orbit splittings at the band edges", "method": {"name": "r²SCAN with spin–orbit coupling", "program": "dft", "known_error": "In our tests on 11 semiconductors with no atom heavier than tellurium, r²SCAN's split-off energies were typically 5% under the measured ones (in Carrier and Wei, arXiv:cond-mat/0403409), while its gaps are usually too narrow, and its spin splittings have had only one test against measurement (Sakano et al., arXiv:1205.3005)."}, "notes": ["The bands, and so the gap, were made self-consistent with spin–orbit coupling, with no atom moved.", "The crystal has an inversion, which with time reversal keeps every level twofold, so no band's spins are split.", "Coordinates of k are in the reciprocal axes of the conventional cell.", "The remaining notes are on the crystal's structure and ground state.", "The gap of a halide in r²SCAN+rVV10 is typically 25 to 35% too narrow, by our tests.", "With spin–orbit coupling a gap in r²SCAN+rVV10 is usually too narrow, so it needn't be nearer the real one than the gap without."], "caution": "The crystal's structure or ground state is in some doubt; see the notes after the results.", "values": {"r²SCAN_gap_without_the_coupling_eV": 2.18, "r²SCAN_gap_with_the_coupling_eV": 1.9, "valence_top_at": "Γ", "conduction_bottom_at": "near k = (0, 0, 0.42)", "valence_spin_splitting_meV": 0, "valence_spin_splitting_coefficient_α_eV_Å": 0, "conduction_spin_splitting_meV": 0, "conduction_spin_splitting_coefficient_α_eV_Å": 0}, "structure": {"cell": {"a": 14.522, "b": 8.681, "c": 6.84, "beta": 91.89}, "sites": [["Mg", "2a", 0, 0, 0], ["Ga", "4i", 0.1743, 0, 0.6172], ["I", "4i", 0.1755, 0, 0.2423], ["I", "4i", 0.3397, 0, 0.7384], ["I", "8j", 0.0831, 0.2309, 0.7559]], "relaxed_in": "r²SCAN+rVV10", "starting_structure": "a calculated one from the Open Quantum Materials Database"}, "ground_state": {"method": "r²SCAN+rVV10", "program": "dft", "energy_above_hull_meV_per_atom": 6, "magnetic_order": "none"}, "notes_on_the_results": {"notes": ["Without the coupling, neither edge is a threefold level that lies clear of the other bands, so no split-off energy is given.", "The remaining notes are on the crystal's structure and ground state.", "The crystal's relaxation moved far from the starting structure."]}, "run_times": {"this_property": ["r²SCAN single point, 2 runs (11 atoms): 12 s (24 k-points) and 18 s (90 k-points) on 4 vCPUs (Intel Xeon).", "r²SCAN single point with band energies (11 atoms, 24 k-points, bands at 67 k-points): 7 s on 16 vCPUs (AMD EPYC).", "r²SCAN single point with band energies, 2 runs (11 atoms, 24 k-points): 20 s (bands at 15 k-points) and 23 s (bands at 16 k-points) on 4 vCPUs (Intel Xeon).", "r²SCAN+SOC single point with band energies (11 atoms, 24 k-points, with a search for the band edges over many further k-points): 26 s on 16 vCPUs (Intel Xeon).", "Together these used 14 vCPU-minutes."]}}